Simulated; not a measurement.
{"film": "amorphous SiO₂ of ordinary density, built by bond switching", "gas": "NH₃", "method": "Plane-wave PAW DFT in VASP 6.6.1, at Γ, in fixed periodic cells with one neutral molecule or atom of the gas. The learned potential PET-MAD-S 1.6, with D3, proposed the sites and paths, and chose the optimiser's steps. Any structure here was then relaxed on r²SCAN+rVV10's own forces, with a cutoff of 400 eV and VASP's standard PAW datasets for most non-metals. Those settings also gave the vibrations, and leave multiple bonds such as N₂'s about 1% too long. Energies are single points at those structures, with more accurate datasets and a cutoff of 600 eV, in r²SCAN+rVV10, rev-vdW-DF2, PBE0-D3(BJ) and r²SCAN. The last lacks long-range dispersion, and any of them may prefer another site or path than the first's. Spin is assumed to be absent. Energies have no zero-point or thermal term, unless they say so.", "cells": "The film is modelled by 5 periodic cells, with no surface, which were chosen from 12 for a low energy and a wide gap. Each was built from chosen groups, with no dangling bond, by Wooten, Winer and Weaire's bond switching on our own rough springs, at a chosen 2.2 g/cm³, so its chemistry is assumed, and a deposited film has more defects. The learned potential PET-MAD-S 1.6 then relaxed each, with or without a brief anneal, and kept whichever of 50 or more local disturbances lowered it, and r²SCAN+rVV10 relaxed it to zero stress. This case tried 5 of them, with their atoms relaxed again in VASP.", "check_against_measurements": "This case has no verdict of its own. r²SCAN+rVV10's medians, with zero-point energy, were compared with measurements by marks that were set beforehand. For He, Ne, H₂, O₂, Ar and N₂ in plain, melt-quenched amorphous SiO₂ they're 0.07 eV from silica glass's heats of solution on average, and five bind too strongly. That passes the mark of 0.1 eV, but is 64% of their mean size, so it shows little more than that they're small. SiO₂ of ordinary density that was built by bond switching does the same.", "known_errors": "These are in r²SCAN+rVV10, with percentages of the values' mean size. A case's cells scatter by 0.12 eV (33%) on average, as a standard deviation, so a median of five is itself rough. In cells of 22 films, nearly all of light elements, eight k-points, relaxing at the final settings, or single points in a second code (our DFT code) each moved the value by at most 0.006 eV (under 2%) on average, as did eight copies of the cell with one molecule, in the learned potential. A harder search from another seed found a site more than 0.05 eV lower in 1 of 30 cells, by 0.38 eV (57% of that one).", "film_alone": {"atoms_in_a_cell": {"Si": 36, "O": 72}, "density_g_per_cm3": 2.24, "median_gap_at_Γ_eV": {"r²SCAN+rVV10": 6.28, "rev-vdW-DF2": 5.5, "PBE0-D3(BJ)": 8.31, "r²SCAN": 6.41}}, "definitions": "A cell's energy of solution is that of moving one molecule or atom from the vacuum to the lowest site found in that cell, and is negative where it binds. The gas has to stay whole, with no new covalent bond, though it may bind to a metal's ion, and H₂O, NH₃, HF and H₂ to any cation. The potential relaxed it from dozens of starts in each cell, and r²SCAN+rVV10 from the lowest few of those. A real film also has rare sites that cells so small lack, which could hold the first of a gas more tightly. The gas's vibrations are harmonic, with the film held. One whose force constant is negative or under 0.05 eV/Å² is listed as soft, and is raised to that wherever it's used. The film's strain energy is that of its atoms as they stand, with the gas taken away, minus the relaxed film's. Two of the film's atoms count as bonded up to 0.33 Å beyond their covalent radii's sum, but not a metal to a metal, Si or Ge, nor two cations that only share an edge. A bond is listed as broken or made only if their distance also changes by more than 0.5 Å.", "cells_with_a_value": 5, "free_gas_in_r²SCAN+rVV10": {"bonds_Å": [1.017, 1.017, 1.018], "wavenumbers_per_cm": [1030, 1650, 1650, 3460, 3580, 3580]}, "median_energy_of_solution_eV": {"r²SCAN+rVV10": -0.82, "rev-vdW-DF2": -0.73, "PBE0-D3(BJ)": -0.8, "r²SCAN": -0.57}, "methods_with_dispersion_agree": {"on_the_sign": true, "spread_eV": 0.09, "as_a_percent_of_r²SCAN+rVV10's": 11}, "r²SCAN+rVV10's_median_with_the_gas's_zero-point_energy_eV": -0.66, "by_cell": {"cell 1": {"energy_above_the_free_gas_eV": {"r²SCAN+rVV10": -0.65, "rev-vdW-DF2": -0.61, "PBE0-D3(BJ)": -0.65, "r²SCAN": -0.43}, "r²SCAN+rVV10": {"zero-point_energy_above_the_free_gas's_eV": 0.16, "gas's_wavenumbers_per_cm": [200, 230, 250, 380, 760, 770, 1320, 1610, 1630, 3410, 3500, 3530], "gas's_bonds_Å": [1.021, 1.022, 1.023], "nearest_contacts_Å": "N···Si 2.01, H···O 2.03, H···O 2.33, N···O 2.47, N···O 2.50, N···O 2.50", "gas's_Bader_charge": 0.06, "from_its_centre_to_the_untouched_film's_nearest_atom_Å": 2.28, "film's_largest_move_Å": "O 0.33", "film's_strain_energy_eV": 1.15, "film's_bonds_changed": "none", "gas's_atoms_from_its_centre_Å": "N 0.03 0.05 0.04; H -0.27 0.41 -0.87; H 0.66 -0.74 -0.12; H -0.79 -0.35 0.50", "film's_atoms_within_4_Å_of_that_centre": "Si 0.86 1.52 1.12; O 1.87 1.68 -0.21; O -0.58 2.30 0.93; O 0.89 0.38 2.36; O 1.04 -2.60 0.60; O -1.17 -2.06 2.05; Si 0.13 -3.03 1.89; Si 2.01 2.77 -1.39; O 1.65 2.70 2.07; O 0.54 3.31 -1.79; Si -1.91 3.00 1.50; O -3.46 1.26 -1.53"}}, "cell 2": {"energy_above_the_free_gas_eV": {"r²SCAN+rVV10": -0.82, "rev-vdW-DF2": -0.73, "PBE0-D3(BJ)": -0.8, "r²SCAN": -0.57}, "r²SCAN+rVV10": {"zero-point_energy_above_the_free_gas's_eV": 0.16, "gas's_wavenumbers_per_cm": ["soft", 190, 290, 400, 760, 770, 1300, 1590, 1610, 3430, 3530, 3560], "gas's_bonds_Å": [1.018, 1.022, 1.022], "nearest_contacts_Å": "N···Si 2.00, H···O 2.10, H···O 2.37, N···O 2.50, H···O 2.58, H···O 2.63", "gas's_Bader_charge": 0.05, "from_its_centre_to_the_untouched_film's_nearest_atom_Å": 2.36, "film's_largest_move_Å": "Si 0.35", "film's_strain_energy_eV": 1.08, "film's_bonds_changed": "none", "gas's_atoms_from_its_centre_Å": "N -0.07 0.00 0.01; H 0.21 0.22 -0.95; H 0.39 0.66 0.64; H 0.30 -0.93 0.21", "film's_atoms_within_4_Å_of_that_centre": "Si -2.07 -0.04 -0.01; O -1.75 -1.45 -0.85; O -1.95 1.48 -0.71; O -2.18 0.02 1.65; O -0.01 0.85 2.69; O 0.95 -2.09 -2.01; O 3.01 1.02 0.20; Si -1.39 0.06 3.05; O 1.71 2.63 1.78; O 3.01 -0.44 -2.00; Si 0.40 2.43 2.69; Si 1.94 -1.18 -2.92; O 1.00 -0.05 -3.57; O -3.73 -0.27 -0.27; Si 3.78 -0.14 -0.62; O -0.80 -3.35 1.80; O 3.68 -1.42 0.37; Si -2.70 -2.21 -1.90"}}, "cell 3": {"energy_above_the_free_gas_eV": {"r²SCAN+rVV10": -0.62, "rev-vdW-DF2": -0.61, "PBE0-D3(BJ)": -0.59, "r²SCAN": -0.39}, "r²SCAN+rVV10": {"zero-point_energy_above_the_free_gas's_eV": 0.15, "gas's_wavenumbers_per_cm": [180, 230, 230, 350, 730, 740, 1280, 1620, 1630, 3400, 3510, 3530], "gas's_bonds_Å": [1.021, 1.021, 1.024], "nearest_contacts_Å": "N···Si 2.05, H···O 2.31, N···O 2.48, N···O 2.52, N···O 2.58, H···O 2.71", "gas's_Bader_charge": 0.06, "from_its_centre_to_the_untouched_film's_nearest_atom_Å": 2.31, "film's_largest_move_Å": "Si 0.35", "film's_strain_energy_eV": 1.17, "film's_bonds_changed": "none", "gas's_atoms_from_its_centre_Å": "N 0.06 0.01 -0.01; H -0.38 -0.49 -0.79; H -0.07 -0.55 0.83; H -0.45 0.89 0.11", "film's_atoms_within_4_Å_of_that_centre": "Si 2.03 0.37 -0.47; O 1.35 1.21 -1.76; O 2.24 -1.24 -0.25; O 2.09 1.36 0.85; O -0.50 -1.40 -2.91; O 0.73 -3.13 0.72; O -2.82 0.73 1.78; Si 2.29 -2.65 0.50; O -1.88 0.83 -3.22; O 3.66 0.63 -0.97"}}, "cell 4": {"energy_above_the_free_gas_eV": {"r²SCAN+rVV10": -0.84, "rev-vdW-DF2": -0.77, "PBE0-D3(BJ)": -0.85, "r²SCAN": -0.63}, "r²SCAN+rVV10": {"zero-point_energy_above_the_free_gas's_eV": 0.15, "gas's_wavenumbers_per_cm": [190, 210, 240, 350, 720, 730, 1280, 1630, 1630, 3410, 3520, 3520], "gas's_bonds_Å": [1.022, 1.023, 1.023], "nearest_contacts_Å": "N···Si 2.03, N···O 2.48, N···O 2.49, H···O 2.55, N···O 2.58, H···O 2.73", "gas's_Bader_charge": 0.07, "from_its_centre_to_the_untouched_film's_nearest_atom_Å": 2.28, "film's_largest_move_Å": "O 0.38", "film's_strain_energy_eV": 1.01, "film's_bonds_changed": "none", "gas's_atoms_from_its_centre_Å": "N 0.01 0.06 0.01; H -0.96 -0.12 0.25; H 0.16 -0.22 -0.96; H 0.59 -0.54 0.59", "film's_atoms_within_4_Å_of_that_centre": "Si 0.58 2.00 0.28; O 2.01 1.49 -0.37; O 0.32 1.66 1.89; O -0.58 2.44 -0.81; O -2.86 1.53 -0.17; Si -2.06 2.25 -1.38; O -2.05 1.29 -2.69; O 0.31 0.54 -3.58; O 2.04 -3.15 0.18; O 1.09 3.58 0.52; O -0.29 -3.70 -0.81; O -1.51 -1.27 -3.34; Si -1.29 0.29 -3.71"}}, "cell 5": {"energy_above_the_free_gas_eV": {"r²SCAN+rVV10": -0.95, "rev-vdW-DF2": -0.81, "PBE0-D3(BJ)": -0.97, "r²SCAN": -0.7}, "r²SCAN+rVV10": {"zero-point_energy_above_the_free_gas's_eV": 0.18, "gas's_wavenumbers_per_cm": ["soft", 250, 350, 480, 780, 880, 1370, 1590, 1610, 3410, 3480, 3510], "gas's_bonds_Å": [1.022, 1.022, 1.024], "nearest_contacts_Å": "N···Si 1.90, H···O 2.06, H···O 2.22, H···O 2.24, H···O 2.29, H···O 2.29", "gas's_Bader_charge": 0.06, "from_its_centre_to_the_untouched_film's_nearest_atom_Å": 2.11, "film's_largest_move_Å": "O 0.38", "film's_strain_energy_eV": 1.76, "film's_bonds_changed": "none", "gas's_atoms_from_its_centre_Å": "N 0.01 -0.01 0.06; H 0.63 -0.56 -0.54; H -0.96 -0.23 -0.16; H 0.13 0.97 -0.18", "film's_atoms_within_4_Å_of_that_centre": "Si 0.40 -0.24 1.92; O -1.07 0.64 2.14; O 1.87 -0.91 1.35; O -0.87 -2.69 0.26; O -2.78 0.58 -0.69; O 1.65 1.97 -1.46; O -1.48 2.63 0.15; O 1.39 2.51 0.97; O -0.18 -1.63 2.57; O 0.83 -2.39 -1.82; O 1.17 0.81 2.93; O 0.36 0.54 -3.39; Si -2.96 1.94 0.19; Si -0.24 -3.38 -1.07; Si -0.68 -2.99 1.88; Si 1.67 3.22 -0.43; Si -2.57 0.53 2.61; Si 1.37 2.36 2.57; Si 1.49 1.67 -3.03; Si 3.02 -1.99 1.38; O -2.79 -1.57 -2.19"}}}, "run_times": ["r²SCAN+rVV10 relaxation and vibrations of the free gas, in VASP (4 atoms): 650 s on 16 vCPUs (Intel Xeon).", "single points in r²SCAN+rVV10, then rev-vdW-DF2, then r²SCAN, then PBE0-D3(BJ), in VASP, 16 runs (4 to 112 atoms): 165 to 2,034 s each on 16 vCPUs (AMD EPYC, Intel Xeon).", "r²SCAN+rVV10 relaxation of the film alone, in VASP, 10 runs (108 atoms): 242 to 551 s each on 16 vCPUs (AMD EPYC, Intel Xeon).", "the search for sites and paths with the learned potential PET-MAD-S 1.6, 5 runs (112 atoms): 6,575 to 10,356 s each on 16 vCPUs (AMD EPYC).", "r²SCAN+rVV10 relaxation of the gas at a site, in VASP, 17 runs (112 atoms): 130 to 2,149 s each on 16 vCPUs (AMD EPYC, Intel Xeon).", "r²SCAN+rVV10 search for the saddle at a top, in VASP, 20 runs (112 atoms): 337 to 1,582 s each on 16 vCPUs (AMD EPYC, Intel Xeon).", "r²SCAN+rVV10 relaxations from both sides of the highest top, in VASP, 5 runs (112 atoms): 1,021 to 1,724 s each on 16 vCPUs (AMD EPYC, Intel Xeon).", "single points in r²SCAN+rVV10, in VASP, 10 runs (108 atoms): 193 to 375 s each on 16 vCPUs (AMD EPYC, Intel Xeon).", "r²SCAN+rVV10 vibrations of the gas in the held film, in VASP, 10 runs (112 atoms): 1,293 to 2,209 s each on 16 vCPUs (AMD EPYC, Intel Xeon)."]}